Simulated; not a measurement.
{"formula": "BaZrV2O8", "space_group": "P-3m1", "property": "electronic permittivity and Born charges", "method": {"name": "HSE06 perturbation theory, with the ions held, on the structure from r²SCAN", "program": "dft", "known_error": "In our tests of HSE06 on 19 crystals without moments, the electronic permittivity was typically 2% from the measured one, and at worst 35% too low."}, "notes": ["The indices and the reflectance, at normal incidence, hold well below the gap and above the vibrations, and the polarisability is by Clausius and Mossotti's relation. A single permittivity is a mean over directions, and the single index and the reflectance follow from the mean electronic permittivity. The principal indices are listed lowest first, and the birefringence is their spread.", "Tensors have x along a and y in the plane of a and b, and a Born tensor is that of the atom at its site's listed position, with a row for each direction of the field. An element's sites are numbered in the structure's order.", "The structure's stability wasn't tested in HSE06.", "The remaining notes are on the crystal's structure and ground state.", "In our tests on thirteen oxides of pentavalent V, the gap in r²SCAN was from 13% narrower than the measured one to 30% wider, and more often wider."], "structure": {"cell": {"a": 5.627, "c": 7.311}, "sites": [["Ba", "1a", 0, 0, 0], ["Zr", "1b", 0, 0, 0.5], ["V", "2d", "1/3", "2/3", 0.2462], ["O", "2d", "1/3", "2/3", 0.0217], ["O", "6i", 0.1648, 0.8352, 0.3196]], "relaxed_in": "r²SCAN", "starting_structure": "a calculated one, made by putting other elements into a structure from the Materials Project or the Crystallography Open Database and relaxing it with the learned potential PET-OMat"}, "values": {"electronic_permittivity": 3.48, "refractive_index": 1.87, "principal_refractive_indices": [1.827, 1.884, 1.884], "birefringence": 0.058, "reflectance_below_the_gap": 0.091, "electronic_polarisability_Å3_per_formula_unit": 21.7, "electronic_permittivity_tensor": [[3.55, 0, 0], [0, 3.55, 0], [0, 0, 3.34]], "born_charges_e": [{"site": "Ba", "mean": 2.71, "tensor": [[2.6, 0, 0], [0, 2.6, 0], [0, 0, 2.93]]}, {"site": "Zr", "mean": 6.91, "tensor": [[6.94, 0, 0], [0, 6.94, 0], [0, 0, 6.86]]}, {"site": "V", "mean": 4.25, "tensor": [[4.61, 0, 0], [0, 4.61, 0], [0, 0, 3.52]]}, {"site": "O1", "mean": -1.5, "tensor": [[-0.88, 0, 0], [0, -0.88, 0], [0, 0, -2.72]]}, {"site": "O2", "mean": -2.52, "tensor": [[-3.8, 1.67, 1.49], [1.67, -1.87, -0.86], [1.1, -0.64, -1.9]]}]}, "ground_state": {"method": "r²SCAN", "program": "dft", "energy_above_hull_meV_per_atom": 0, "magnetic_order": "none"}, "run_times": {"this_property": ["HSE06 single point (12 atoms, 18 k-points): 9 s on 16 vCPUs (Intel Xeon).", "HSE06 DFPT permittivity and Born charges with their ground state (12 atoms, 18 k-points, further k-points of its own for the field's response): 79 s on 16 vCPUs (Intel Xeon).", "Together these used 23 vCPU-minutes."]}}